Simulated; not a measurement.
{"series": "On α-AlF₃(01-12) with one added AlF₃ unit, SiL₄ hands one L to one Al atom, and leaves with one of the surface's halogen atoms", "what_changes": "the ligand L", "about": "These values are gathered from the members' own records, and the series may have further members that aren't given here. A pair of members is compared in the methods that have both. The methods disagree on it if two put it in opposite orders, each by more than any stated margin, and it's otherwise too close to tell if one is within that margin. Signs are counted likewise. A percentage is null where the mean size is within the margin. Agreement between methods doesn't show that they're right.", "quantities": [{"quantity": "the barrier from the lowest earlier minimum on the surface to the saddle, in eV", "methods_and_checks": ["A model of a step in thermal atomic layer etching. Materials and reagents are varied systematically, so this pair needn't be a known or workable etch. A star marks what is bound to the surface. Each gas is the one written molecule, though some would condense or form dimers, as those of Al and Ga do strongly. Plane-wave PAW DFT on slabs in the DFT code, with no zero-point terms. A learned potential proposed the structures, r²SCAN+rVV10 converged them, and any other method is a single point on those. This sort missed our check against the temperatures at which chlorosilanes begin to exchange Cl for F on fluoride powders, which tests only an order. Over 14 cases, the path's highest point over the free reagent in r²SCAN+rVV10 put 16 of 22 like pairs (73%) in the measured order, where the mark was 75% and chance gives 50%. No other reagent or sort of surface was tested. Si(CH₃)₄, which doesn't react, lay above SiCl₄ on 5 of the 5 fluorides that have both values, where the mark was 5 of 6. No single step's measured barrier was found. RPBE has no dispersion term, so can put a state that dispersion binds, as it does a large adsorbed molecule, far too high. The methods' agreement is therefore also counted without it. A search with twice the effort and another seed led DFT to a highest saddle or a product over 0.1 eV lower in 8 of 28 repeated cases (by up to 1.19 eV), and to another sort of outcome in 3. On bare oxides alone, it found a lower one in 4 of 7. "], "members": [{"member": "Br", "note": "F* + SiBr₄ → Br* + SiFBr₃. Si goes to a bridging F of the same Al atom. No path was converged up to one of its minima, so a higher saddle may lie there. In r²SCAN+rVV10 another proposed path, which wasn't followed, has a saddle 0.5 eV lower. Its own record lists a doubt. It counts from the gas bound at another site.", "r²SCAN+rVV10": 1.44, "HSE06-D3(BJ)": 1.41, "rev-vdW-DF2": 1.26, "RPBE": 1.01, "ωB97M-V": 1.41}, {"member": "CH₃", "note": "F* + Si(CH₃)₄ → CH₃* + SiF(CH₃)₃. Si goes to a bridging F of the same Al atom. No path was converged up to one of its minima, so a higher saddle may lie there. Its own record lists a doubt. It counts from the gas bound at another site.", "r²SCAN+rVV10": 1.57, "HSE06-D3(BJ)": 1.55, "rev-vdW-DF2": 1.32, "RPBE": 1.3, "ωB97M-V": 1.47}, {"member": "Cl", "note": "F* + SiCl₄ → Cl* + SiFCl₃. Si goes to a bridging F of the same Al atom. In r²SCAN+rVV10 this path's own products lie 0.2 eV above the saddle. No path was converged up to one of its minima, so a higher saddle may lie there. Its own record lists a doubt. It counts from the gas bound at another site.", "r²SCAN+rVV10": 1.25, "HSE06-D3(BJ)": 1.29, "rev-vdW-DF2": 1.2, "RPBE": 1.33, "ωB97M-V": 1.19}], "agreement": {"margin": 0.03, "all methods but RPBE": {"on_each_member's_sign": {"agree": 3, "disagree": 0}, "on_each_pair's_order": {"agree": 3, "disagree": 0}}, "all methods": {"on_each_member's_sign": {"agree": 3, "disagree": 0}, "on_each_pair's_order": {"agree": 1, "disagree": 1, "too_close_to_tell": 1}}, "HSE06-D3(BJ) against r²SCAN+rVV10": {"on_each_member's_sign": {"agree": 3, "disagree": 0}, "on_each_pair's_order": {"agree": 3, "disagree": 0}, "mean_difference": -0.00333, "mean_absolute_difference_as_percent_of_the_mean_size": 2.1, "mean_absolute_difference_in_changes_between_members_as_percent_of_their_mean_size": 21.9}, "rev-vdW-DF2 against r²SCAN+rVV10": {"on_each_member's_sign": {"agree": 3, "disagree": 0}, "on_each_pair's_order": {"agree": 3, "disagree": 0}, "mean_difference": -0.16, "mean_absolute_difference_as_percent_of_the_mean_size": 11.3, "mean_absolute_difference_in_changes_between_members_as_percent_of_their_mean_size": 62.5}, "ωB97M-V against r²SCAN+rVV10": {"on_each_member's_sign": {"agree": 3, "disagree": 0}, "on_each_pair's_order": {"agree": 3, "disagree": 0}, "mean_difference": -0.0633, "mean_absolute_difference_as_percent_of_the_mean_size": 4.5, "mean_absolute_difference_in_changes_between_members_as_percent_of_their_mean_size": 21.9}, "RPBE against r²SCAN+rVV10": {"on_each_member's_sign": {"agree": 3, "disagree": 0}, "on_each_pair's_order": {"agree": 1, "disagree": 1, "too_close_to_tell": 1}, "mean_difference": -0.207, "mean_absolute_difference_as_percent_of_the_mean_size": 18.3, "mean_absolute_difference_in_changes_between_members_as_percent_of_their_mean_size": 159.4}}}, {"quantity": "the saddle's energy from the gas, in eV", "methods_and_checks": ["A model of a step in thermal atomic layer etching. Materials and reagents are varied systematically, so this pair needn't be a known or workable etch. A star marks what is bound to the surface. Each gas is the one written molecule, though some would condense or form dimers, as those of Al and Ga do strongly. Plane-wave PAW DFT on slabs in the DFT code, with no zero-point terms. A learned potential proposed the structures, r²SCAN+rVV10 converged them, and any other method is a single point on those. This sort missed our check against the temperatures at which chlorosilanes begin to exchange Cl for F on fluoride powders, which tests only an order. Over 14 cases, the path's highest point over the free reagent in r²SCAN+rVV10 put 16 of 22 like pairs (73%) in the measured order, where the mark was 75% and chance gives 50%. No other reagent or sort of surface was tested. Si(CH₃)₄, which doesn't react, lay above SiCl₄ on 5 of the 5 fluorides that have both values, where the mark was 5 of 6. No single step's measured barrier was found. RPBE has no dispersion term, so can put a state that dispersion binds, as it does a large adsorbed molecule, far too high. The methods' agreement is therefore also counted without it. A search with twice the effort and another seed led DFT to a highest saddle or a product over 0.1 eV lower in 8 of 28 repeated cases (by up to 1.19 eV), and to another sort of outcome in 3. On bare oxides alone, it found a lower one in 4 of 7. "], "members": [{"member": "Br", "note": "F* + SiBr₄ → Br* + SiFBr₃. Si goes to a bridging F of the same Al atom. No path was converged up to one of its minima, so a higher saddle may lie there. In r²SCAN+rVV10 another proposed path, which wasn't followed, has a saddle 0.5 eV lower. Its own record lists a doubt.", "r²SCAN+rVV10": 0.72, "HSE06-D3(BJ)": 0.65, "rev-vdW-DF2": 0.69, "RPBE": 1.34, "ωB97M-V": 0.69}, {"member": "CH₃", "note": "F* + Si(CH₃)₄ → CH₃* + SiF(CH₃)₃. Si goes to a bridging F of the same Al atom. No path was converged up to one of its minima, so a higher saddle may lie there. Its own record lists a doubt.", "r²SCAN+rVV10": 0.65, "HSE06-D3(BJ)": 0.67, "rev-vdW-DF2": 0.6, "RPBE": 1.47, "ωB97M-V": 0.59}, {"member": "Cl", "note": "F* + SiCl₄ → Cl* + SiFCl₃. Si goes to a bridging F of the same Al atom. In r²SCAN+rVV10 this path's own products lie 0.2 eV above the saddle. No path was converged up to one of its minima, so a higher saddle may lie there. Its own record lists a doubt.", "r²SCAN+rVV10": 0.54, "HSE06-D3(BJ)": 0.62, "rev-vdW-DF2": 0.67, "RPBE": 1.78, "ωB97M-V": 0.49}], "agreement": {"margin": 0.03, "all methods but RPBE": {"on_each_member's_sign": {"agree": 3, "disagree": 0}, "on_each_pair's_order": {"agree": 0, "disagree": 1, "too_close_to_tell": 2}}, "all methods": {"on_each_member's_sign": {"agree": 3, "disagree": 0}, "on_each_pair's_order": {"agree": 0, "disagree": 3}}, "HSE06-D3(BJ) against r²SCAN+rVV10": {"on_each_member's_sign": {"agree": 3, "disagree": 0}, "on_each_pair's_order": {"agree": 1, "disagree": 0, "too_close_to_tell": 2}, "mean_difference": 0.01, "mean_absolute_difference_as_percent_of_the_mean_size": 8.9, "mean_absolute_difference_in_changes_between_members_as_percent_of_their_mean_size": 83.3}, "rev-vdW-DF2 against r²SCAN+rVV10": {"on_each_member's_sign": {"agree": 3, "disagree": 0}, "on_each_pair's_order": {"agree": 1, "disagree": 1, "too_close_to_tell": 1}, "mean_difference": 0.0167, "mean_absolute_difference_as_percent_of_the_mean_size": 11.0, "mean_absolute_difference_in_changes_between_members_as_percent_of_their_mean_size": 100.0}, "ωB97M-V against r²SCAN+rVV10": {"on_each_member's_sign": {"agree": 3, "disagree": 0}, "on_each_pair's_order": {"agree": 3, "disagree": 0}, "mean_difference": -0.0467, "mean_absolute_difference_as_percent_of_the_mean_size": 7.3, "mean_absolute_difference_in_changes_between_members_as_percent_of_their_mean_size": 16.7}, "RPBE against r²SCAN+rVV10": {"on_each_member's_sign": {"agree": 3, "disagree": 0}, "on_each_pair's_order": {"agree": 0, "disagree": 3}, "mean_difference": 0.893, "mean_absolute_difference_as_percent_of_the_mean_size": 140.3, "mean_absolute_difference_in_changes_between_members_as_percent_of_their_mean_size": 344.4}}}, {"quantity": "the adsorption energy, in eV", "methods_and_checks": ["A model of a step in thermal atomic layer etching. Materials and reagents are varied systematically, so this pair needn't be a known or workable etch. A star marks what is bound to the surface. Each gas is the one written molecule, though some would condense or form dimers, as those of Al and Ga do strongly. Plane-wave PAW DFT on slabs in the DFT code, with no zero-point terms. A learned potential proposed the structures, r²SCAN+rVV10 converged them, and any other method is a single point on those. This sort missed our check against the temperatures at which chlorosilanes begin to exchange Cl for F on fluoride powders, which tests only an order. Over 14 cases, the path's highest point over the free reagent in r²SCAN+rVV10 put 16 of 22 like pairs (73%) in the measured order, where the mark was 75% and chance gives 50%. No other reagent or sort of surface was tested. Si(CH₃)₄, which doesn't react, lay above SiCl₄ on 5 of the 5 fluorides that have both values, where the mark was 5 of 6. No single step's measured barrier was found. RPBE has no dispersion term, so can put a state that dispersion binds, as it does a large adsorbed molecule, far too high. The methods' agreement is therefore also counted without it. A search with twice the effort and another seed led DFT to a highest saddle or a product over 0.1 eV lower in 8 of 28 repeated cases (by up to 1.19 eV), and to another sort of outcome in 3. On bare oxides alone, it found a lower one in 4 of 7. "], "members": [{"member": "Br", "note": "F* + SiBr₄ → Br* + SiFBr₃. Its own record lists a doubt.", "r²SCAN+rVV10": -0.72, "HSE06-D3(BJ)": -0.76, "rev-vdW-DF2": -0.57, "RPBE": 0.33, "ωB97M-V": -0.72}, {"member": "CH₃", "note": "F* + Si(CH₃)₄ → CH₃* + SiF(CH₃)₃. Its own record lists a doubt.", "r²SCAN+rVV10": -0.92, "HSE06-D3(BJ)": -0.88, "rev-vdW-DF2": -0.72, "RPBE": 0.17, "ωB97M-V": -0.88}, {"member": "Cl", "note": "F* + SiCl₄ → Cl* + SiFCl₃. Its own record lists a doubt.", "r²SCAN+rVV10": -0.71, "HSE06-D3(BJ)": -0.67, "rev-vdW-DF2": -0.53, "RPBE": 0.46, "ωB97M-V": -0.7}], "agreement": {"margin": 0.03, "all methods but RPBE": {"on_each_member's_sign": {"agree": 3, "disagree": 0}, "on_each_pair's_order": {"agree": 2, "disagree": 0, "too_close_to_tell": 1}}, "all methods": {"on_each_member's_sign": {"agree": 0, "disagree": 3}, "on_each_pair's_order": {"agree": 2, "disagree": 0, "too_close_to_tell": 1}}, "HSE06-D3(BJ) against r²SCAN+rVV10": {"on_each_member's_sign": {"agree": 3, "disagree": 0}, "on_each_pair's_order": {"agree": 2, "disagree": 0, "too_close_to_tell": 1}, "mean_difference": 0.0133, "mean_absolute_difference_as_percent_of_the_mean_size": 5.1, "mean_absolute_difference_in_changes_between_members_as_percent_of_their_mean_size": 38.1}, "rev-vdW-DF2 against r²SCAN+rVV10": {"on_each_member's_sign": {"agree": 3, "disagree": 0}, "on_each_pair's_order": {"agree": 2, "disagree": 0, "too_close_to_tell": 1}, "mean_difference": 0.177, "mean_absolute_difference_as_percent_of_the_mean_size": 22.6, "mean_absolute_difference_in_changes_between_members_as_percent_of_their_mean_size": 23.8}, "ωB97M-V against r²SCAN+rVV10": {"on_each_member's_sign": {"agree": 3, "disagree": 0}, "on_each_pair's_order": {"agree": 2, "disagree": 0, "too_close_to_tell": 1}, "mean_difference": 0.0167, "mean_absolute_difference_as_percent_of_the_mean_size": 2.1, "mean_absolute_difference_in_changes_between_members_as_percent_of_their_mean_size": 19.0}, "RPBE against r²SCAN+rVV10": {"on_each_member's_sign": {"agree": 0, "disagree": 3}, "on_each_pair's_order": {"agree": 2, "disagree": 0, "too_close_to_tell": 1}, "mean_difference": 1.1, "mean_absolute_difference_as_percent_of_the_mean_size": 140.9, "mean_absolute_difference_in_changes_between_members_as_percent_of_their_mean_size": 57.1}}}, {"quantity": "the reaction energy, in eV", "methods_and_checks": ["A model of a step in thermal atomic layer etching. Materials and reagents are varied systematically, so this pair needn't be a known or workable etch. A star marks what is bound to the surface. Each gas is the one written molecule, though some would condense or form dimers, as those of Al and Ga do strongly. Plane-wave PAW DFT on slabs in the DFT code, with no zero-point terms. A learned potential proposed the structures, r²SCAN+rVV10 converged them, and any other method is a single point on those. This sort missed our check against the temperatures at which chlorosilanes begin to exchange Cl for F on fluoride powders, which tests only an order. Over 14 cases, the path's highest point over the free reagent in r²SCAN+rVV10 put 16 of 22 like pairs (73%) in the measured order, where the mark was 75% and chance gives 50%. No other reagent or sort of surface was tested. Si(CH₃)₄, which doesn't react, lay above SiCl₄ on 5 of the 5 fluorides that have both values, where the mark was 5 of 6. No single step's measured barrier was found. RPBE has no dispersion term, so can put a state that dispersion binds, as it does a large adsorbed molecule, far too high. The methods' agreement is therefore also counted without it. A search with twice the effort and another seed led DFT to a highest saddle or a product over 0.1 eV lower in 8 of 28 repeated cases (by up to 1.19 eV), and to another sort of outcome in 3. On bare oxides alone, it found a lower one in 4 of 7. "], "members": [{"member": "Br", "note": "F* + SiBr₄ → Br* + SiFBr₃. The surface after is in the lowest form that was found with the ligand on that atom, and not the path's own. Its own record lists a doubt.", "r²SCAN+rVV10": -0.19, "rev-vdW-DF2": -0.12, "RPBE": -0.12, "HSE06-D3(BJ)": -0.17, "ωB97M-V": -0.22}, {"member": "CH₃", "note": "F* + Si(CH₃)₄ → CH₃* + SiF(CH₃)₃. The surface after is in the lowest form that was found with the ligand on that atom, and not the path's own. Its own record lists a doubt.", "r²SCAN+rVV10": 0.17, "rev-vdW-DF2": 0.14, "RPBE": 0.13, "HSE06-D3(BJ)": 0.16, "ωB97M-V": 0.13}, {"member": "Cl", "note": "F* + SiCl₄ → Cl* + SiFCl₃. The surface after is in the lowest form that was found with the ligand on that atom, and not the path's own. Its own record lists a doubt.", "r²SCAN+rVV10": -0.23, "rev-vdW-DF2": -0.16, "RPBE": -0.16, "HSE06-D3(BJ)": -0.21, "ωB97M-V": -0.24}], "agreement": {"margin": 0.03, "all methods but RPBE": {"on_each_member's_sign": {"agree": 3, "disagree": 0}, "on_each_pair's_order": {"agree": 2, "disagree": 0, "too_close_to_tell": 1}}, "all methods": {"on_each_member's_sign": {"agree": 3, "disagree": 0}, "on_each_pair's_order": {"agree": 2, "disagree": 0, "too_close_to_tell": 1}}, "rev-vdW-DF2 against r²SCAN+rVV10": {"on_each_member's_sign": {"agree": 3, "disagree": 0}, "on_each_pair's_order": {"agree": 3, "disagree": 0}, "mean_difference": 0.0367, "mean_absolute_difference_as_percent_of_the_mean_size": 28.8, "mean_absolute_difference_in_changes_between_members_as_percent_of_their_mean_size": 25.0}, "HSE06-D3(BJ) against r²SCAN+rVV10": {"on_each_member's_sign": {"agree": 3, "disagree": 0}, "on_each_pair's_order": {"agree": 3, "disagree": 0}, "mean_difference": 0.01, "mean_absolute_difference_as_percent_of_the_mean_size": 8.5, "mean_absolute_difference_in_changes_between_members_as_percent_of_their_mean_size": 7.5}, "ωB97M-V against r²SCAN+rVV10": {"on_each_member's_sign": {"agree": 3, "disagree": 0}, "on_each_pair's_order": {"agree": 2, "disagree": 0, "too_close_to_tell": 1}, "mean_difference": -0.0267, "mean_absolute_difference_as_percent_of_the_mean_size": 13.6, "mean_absolute_difference_in_changes_between_members_as_percent_of_their_mean_size": 7.5}, "RPBE against r²SCAN+rVV10": {"on_each_member's_sign": {"agree": 3, "disagree": 0}, "on_each_pair's_order": {"agree": 3, "disagree": 0}, "mean_difference": 0.0333, "mean_absolute_difference_as_percent_of_the_mean_size": 30.5, "mean_absolute_difference_in_changes_between_members_as_percent_of_their_mean_size": 27.5}}}]}